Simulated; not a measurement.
{"formula": "K2Ge2Se5", "space_group": "P2_1/m", "property": "band gap", "method": {"name": "HSE06, without phonons or spin–orbit coupling, but for the values that name the coupling", "program": "dft", "known_error": "In our tests on 150 semiconductors to which it gave 1 to 4 eV, HSE06 missed the measured gap by 0.3 eV on average, and was up to about 1 eV too narrow in ionic ones."}, "notes": ["Coordinates of k are in the reciprocal axes of the conventional cell."], "caution": "The crystal's structure or ground state is in some doubt; see the notes after the results.", "values": {"band_gap_eV": 2.93, "gap_type": "indirect, but nearly direct", "valence_top_at": "zone-boundary point k = (0.5, 0, 0)", "conduction_bottom_at": "Γ", "least_direct_gap_eV": 2.94, "least_direct_gap_at": "Γ", "band_gap_with_spin_orbit_eV": 2.9}, "structure": {"cell": {"a": 9.854, "b": 11.677, "c": 9.884, "beta": 91.43}, "sites": [["K", "2e", 0.0806, 0.25, 0.4281], ["K", "2e", 0.4285, 0.25, 0.0854], ["K", "4f", 0.3442, 0.0006, 0.6575], ["Ge", "2e", 0.0841, 0.25, 0.8192], ["Ge", "2e", 0.8175, 0.25, 0.0816], ["Ge", "4f", 0.2454, 0.5863, 0.2471], ["Se", "2e", 0.0553, 0.25, 0.0559], ["Se", "2e", 0.3093, 0.25, 0.7734], ["Se", "2e", 0.6508, 0.25, 0.6481], ["Se", "2e", 0.7684, 0.25, 0.3055], ["Se", "4f", -0.008, 0.0821, 0.7134], ["Se", "4f", 0.2874, 0.5819, 0.011], ["Se", "4f", 0.3368, 0.0766, 0.3393]], "relaxed_in": "r²SCAN+rVV10", "starting_structure": "a measured one from the Crystallography Open Database"}, "ground_state": {"method": "r²SCAN+rVV10", "program": "dft", "energy_above_hull_meV_per_atom": 0, "band_gap_eV": 2.32, "magnetic_order": "none"}, "notes_on_the_results": {"notes": ["The gap with spin–orbit coupling is HSE06's, less the 0.03 eV that the coupling takes from the gap in r²SCAN on this structure.", "The remaining notes are on the crystal's structure and ground state.", "The crystal's relaxation moved far from the starting structure."]}, "run_times": {"this_property": ["HSE06 single point with band energies (36 atoms, 4 k-points, bands at 7 k-points): 97 s on 32 vCPUs (Intel Xeon).", "r²SCAN single point (36 atoms, 8 k-points): 43 s on 4 vCPUs (Intel Xeon).", "r²SCAN single point (36 atoms, 36 k-points): 22 s on 16 vCPUs (Intel Xeon).", "r²SCAN single point with band energies, 2 runs (36 atoms, 8 k-points): 49 s (bands at 31 k-points) and 1.8 min (bands at 57 k-points) on 16 vCPUs (Intel Xeon).", "r²SCAN+SOC single point with band energies (36 atoms, 8 k-points, with a search for the band edges over many further k-points): 2.1 min on 16 vCPUs (Intel Xeon).", "Together these used 2.3 vCPU-hours.", "Of these, the runs added for a study of the band edges with spin–orbit coupling (methods run: r²SCAN, r²SCAN+SOC) used 83 vCPU-minutes.", "A calculation may also rest on runs that weren't added for it."]}}